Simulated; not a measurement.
{"formula": "NdNiO3", "space_group": "Pnma", "property": "Bader charges", "method": {"name": "r²SCAN+U (U = 2.4 eV on Ni), with Bader's analysis of the density", "program": "our DFT code", "known_error": "In our tests on ten compounds of lanthanides with 4f in the core, our DFT code's charge on the lanthanide was 0.03 to 0.08 e higher than VASP's, and no other element's differed by more."}, "notes": ["A Bader charge is not an oxidation state: in a salt it's usually smaller, and in an alloy it also counts how the atoms share the space.", "Our own script averages the atoms' charges, and gives any maximum of the density on a bond between two like atoms of a non-metal or metalloid to those atoms.", "Electrons between the atoms, as in an electride, count as an atom's unless the density has a maximum there.", "The remaining notes are on the crystal's structure and ground state.", "Nd is calculated as trivalent, with its 4f electrons held in the core, so their moment and levels are left out. Its PAW file is pslibrary's, regenerated with an added f projector that was set by agreement with VASP.", "r²SCAN+U can choose the wrong magnetic order, or give one to a crystal that really has none."], "caution": "The crystal's structure or ground state is in some doubt; see the notes after the results.", "values": {"mean_charges_e": {"Nd": 2.22, "Ni": 1.44, "O": -1.22}, "mean_basin_volumes_Å3": {"Nd": 15.4, "Ni": 7.2, "O": 11.0}}, "structure": {"cell": {"a": 5.407, "b": 7.635, "c": 5.4}, "sites": [["Nd", "4c", 0.0398, 0.25, 0.4915], ["Ni", "4a", 0, 0, 0], ["O", "4c", 0.4905, 0.25, 0.5727], ["O", "8d", 0.2167, 0.5395, 0.7178]], "relaxed_in": "r²SCAN+U (U = 2.4 eV on Ni)", "starting_structure": "a measured one from the Crystallography Open Database"}, "ground_state": {"method": "r²SCAN+U", "program": "our DFT code", "energy_above_hull_meV_per_atom": 0, "magnetic_order_without_4f_moments": "ferromagnetic"}, "notes_on_the_results": {"notes": ["The remaining notes are on the crystal's structure and ground state.", "The crystal comes out as a metal with its U, which suits insulators: a U favours moments, and an order of charges or orbitals that would open a gap can be missed."]}, "run_times": {"this_property": ["Our DFT code, r²SCAN+U single point with Bader charges (20 atoms, 392 k-points, spin-polarised): 71 s on 16 vCPUs (AMD EPYC)."]}}